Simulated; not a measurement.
{"title": "Diffusion of Au through Pd₂Si, by Pd vacancies", "series": ["Au in silicides, on a metal's site", "Guests in Pd₂Si, on the Pd site"], "method": "Plane-wave PAW DFT in our DFT code, in a neutral periodic cell of the ideal crystal, of fixed size, at 0 K, with no zero-point energy or spin–orbit coupling. The learned potential PET-OMat-S 1.0 proposed starting structures, and gives none of the values. r²SCAN relaxed them with quicker settings: a 2×2×2 k-mesh, a smearing of 0.2 eV, coarser grids, larger cores for a host's late metals, and plane waves that fade out around 390 eV. r²SCAN's energies are single points at those structures, on a 6×6×5 mesh (interpolated from a coarser one) with that cutoff at 450 eV and a search for lower electronic and magnetic states, and are extrapolated from a smearing of 0.1 eV to none. PBEsol, RPBE and optB86b-vdW gave single points on the coarse mesh, with spin only where r²SCAN has moments and with those structures stretched to each one's own lattice, and take r²SCAN's correction for the mesh.", "search": "The potential found 22 forms and tried 84 paths between them. r²SCAN then made 18 relaxations, screened the saddles that could matter by single points, and made 13 climbing-image elastic bands, from bent starts. No saddle's vibrations were calculated. The search allows one vacancy, within 5.1 Å of the guest, and at most one host atom on a wrong site, so it leaves out clusters of vacancies. This is diffusion through the perfect lattice, while in a real film grain boundaries are often much faster.", "definitions": "The migration barrier is the highest saddle of the lowest path found on which the guest can travel without end, over the defect's lowest form. The pair has to travel as a whole, so the vacancy must also get round the guest, or leave it and come back. A binding energy is positive where the two attract. The activation energies are the highest saddle over the lone guest on its site, with and without the cost of making the vacancy, and hold at low temperature while few guests are paired. But where a vacancy costs less than the binding energy, most guests on these sites are paired in equilibrium, so the one with equilibrium vacancies counts from the pair, and equals the migration barrier. Clusters aren't allowed for. A guest that prefers another sort of site has to pay that difference too. A removed host atom goes to a reservoir at either of two limits. Each is where the host meets that pure element (face-centred cubic Pd; diamond-cubic Si) or, if that comes first, where the other element's vacancies cost nothing. Each method has its own limits, which are named as in r²SCAN. These are outer bounds, which ignore antisites, the host's other compounds and any that the guest would form. A relaxation volume is by how much the defect would swell the crystal at a fixed shape (which the bulk modulus also assumes), and directions are on the conventional cell's three axes.", "known_errors": "Against measurements, the main method's activation energies with equilibrium vacancies, taken at a pure element's chemical potential or midway between the two and not at these records' narrower limits, were 51% off on average (2.25 eV, and at worst 101% too high, for Mo in MoSi₂) for 10 cases in TiC, ZrC, NbC, NiAl, MoSi₂, TiSi₂, CoSi₂ and TiN, and 9 were too high. That misses our mark for the values. The other functionals erred alike. The cell's size and the search's limits explain a part. The rest, which wasn't tested, is probably that real samples are off stoichiometry, and diffuse by clusters of defects or along boundaries. So diffusion in a real film may be many decades faster. The barrier wasn't checked apart from the other terms. In tests, a final mesh 1.6 times as dense moved 9 barriers by 0.01 eV on average (0.4% of their size, and 0.03 eV at most), and 21 vacancies' formation energies by 0.03 eV on average (1.4% of their size, and 0.13 eV at most). Cells of twice the size moved 14 barriers by 0.09 eV on average (3.0% of their size, and 0.39 eV at most), and 12 vacancies' formation energies by 0.07 eV on average (2.3% of their size, and 0.29 eV at most). VASP in our DFT code's place moved 7 barriers by 0.01 eV on average (0.3% of their size, and 0.02 eV at most), and 4 vacancies' formation energies by 0.01 eV on average (0.3% of their size, and 0.02 eV at most). The search can miss a lower path or form. Of 53 routes that a test searched again, twice as hard and with other potentials, 4 ended with a saddle or a resting form over 0.1 eV lower, and 2 with one that much higher, by up to 23% of the barrier. Binding energies are less sure in proportion. The denser mesh moved 7 of them by 0.03 eV on average (9% of their size, and 0.06 eV at most), and the larger cells moved 10 by 0.04 eV (10%, and 0.14 eV at most).", "host": {"name": "Pd₂Si", "structure": "Fe₂P type", "space_group": "P-62m (189)", "r²SCAN lattice constants, Å": [6.468, 6.468, 3.505], "r²SCAN bulk modulus, GPa": 194, "supercell": "108 sites, at least 11.2 Å from their images", "formation energy, eV per atom": {"r²SCAN": -0.69, "PBEsol": -0.76, "RPBE": -0.66, "optB86b-vdW": -0.67}, "r²SCAN mean Bader charges, e": {"Pd": -0.38, "Si": 0.77}, "r²SCAN chemical potentials, in eV from the pure elements'": {"Pd-rich": {"Pd": 0.0, "Si": -2.08}, "Si-rich": {"Pd": -1.04, "Si": 0.0}}}, "values": {"migration barrier, eV": {"r²SCAN": 1.04, "PBEsol": 1.12, "RPBE": 0.96, "optB86b-vdW": 1.05}, "vacancy's formation energy, eV": {"against pure Pd": {"r²SCAN": 1.57, "PBEsol": 1.71, "RPBE": 1.44, "optB86b-vdW": 1.64}, "Pd-rich": {"r²SCAN": 1.57, "PBEsol": 1.71, "RPBE": 1.44, "optB86b-vdW": 1.64}, "Si-rich": {"r²SCAN": 0.54, "PBEsol": 0.57, "RPBE": 0.45}}, "activation energy with equilibrium vacancies, eV": {"Pd-rich": {"r²SCAN": 2.57, "PBEsol": 2.79, "RPBE": 2.35, "optB86b-vdW": 2.61}, "Si-rich": {"r²SCAN": 1.53, "PBEsol": 1.65, "RPBE": 1.36, "optB86b-vdW": 1.6}}, "binding energy of the lowest pair, eV": {"r²SCAN": 0.05, "PBEsol": 0.04, "RPBE": 0.05, "optB86b-vdW": 0.07}, "activation energy at a fixed concentration of vacancies, eV": {"r²SCAN": 0.99, "PBEsol": 1.08, "RPBE": 0.91, "optB86b-vdW": 0.98}, "the path's highest hop that moves the guest": {"in which": "the guest moves 2.51 Å", "its top over the lowest pair, eV": {"r²SCAN": 0.79, "PBEsol": 0.96, "RPBE": 0.68, "optB86b-vdW": 0.86}}, "directions": "That barrier is for travel along [0 0 1] or any equivalent. A vacancy that goes further than 5.1 Å from the guest wasn't tried, and might open more directions at that barrier.", "migration barrier in all three dimensions (an upper bound), eV": {"r²SCAN": 1.1, "PBEsol": 1.34, "RPBE": 1.0, "optB86b-vdW": 1.24}}, "rates": {"about": "Each is log₁₀ of a rate in s⁻¹, as ν exp(−E/kT) with that functional's energy. ν is 2.4 THz, the frequency in a sine-shaped well of the limiting hop's r²SCAN height, length and mass. That leaves out the entropy and the number of equivalent hops, which can add two or more decades, and an error of 0.1 eV is 0.75 decades at 400 °C.", "one pair's passages over the highest saddle": {"100 °C": {"r²SCAN": -1.7, "PBEsol": -2.7, "RPBE": -0.6, "optB86b-vdW": -1.8}, "400 °C": {"r²SCAN": 4.6, "PBEsol": 4.0, "RPBE": 5.2, "optB86b-vdW": 4.5}, "800 °C": {"r²SCAN": 7.5, "PBEsol": 7.1, "RPBE": 7.9, "optB86b-vdW": 7.5}}}, "the lowest form, in r²SCAN": {"form": "The guest is on a site of Pd, 0.2 Å from its centre. Empty site: Pd (3.3 Å from the guest).", "guest's nearest atoms' distances, Å": {"Si": [2.64, 2.64, 2.66, 2.85, 2.85], "Pd": [2.77, 2.77, 2.81, 2.81, 2.92, 2.92, 3.22]}, "guest's Bader charge, e": -0.37, "guest's Bader volume, Å³": 18.5, "guest's moment, μB": 0.0, "relaxation volume, Å³": 0.6, "atoms around the guest (x y z from it, Å)": "Si 0.64 1.68 1.93; Si 0.64 1.68 -1.93; Si -2.66 -0.16 0.00; Pd 2.18 -0.19 -1.71; Pd 2.18 -0.19 1.71; Pd -1.75 1.29 1.79; Pd -1.75 1.29 -1.79; Si 0.69 -2.12 -1.78; Si 0.69 -2.12 1.78; Pd -1.69 -1.68 -1.68; Pd -1.69 -1.68 1.68; Pd -0.59 3.16 0.00"}, "the highest saddle, in r²SCAN": {"on a hop in which": "an atom of Pd moves 2.62 Å", "that atom's nearest atoms' distances, Å": {"Si": [2.3, 2.35, 2.64], "Pd": [2.76, 2.81, 2.82, 2.84]}, "guest's nearest atoms' distances, Å": {"Si": [2.47, 2.49, 2.49, 2.58], "Pd": [2.77, 2.84, 2.85, 2.87, 2.92, 2.95, 3.03]}, "guest's Bader charge, e": -0.68, "guest's Bader volume, Å³": 18.8, "guest's moment, μB": 0.0, "relaxation volume, Å³": 1.1, "atoms around the guest (x y z from it, Å)": "Si -1.59 -1.89 0.19; Si 1.82 0.11 -1.69; Si -1.55 1.96 0.07; Si 1.77 0.01 1.88; Pd -2.21 -0.10 -1.66; Pd -2.17 0.09 1.83; Pd 0.42 -2.18 1.79; Pd 0.53 2.29 -1.65; Pd 0.45 2.21 1.85; Pd 2.58 -1.43 0.05; Pd 2.61 1.53 0.15; Pd 0.04 0.02 -3.33; Pd 0.00 -3.31 -0.79"}, "path": {"about": "Energies here are r²SCAN's with the quicker settings, over form A, which is the lowest with the final ones. These hops can be repeated without end, and each round advances the guest by 3.51 Å along [0 0 1] on average.", "forms": {"A": {"energy, eV": 0.0, "form": "The guest is on a site of Pd, 0.2 Å from its centre. Empty site: Pd (3.3 Å from the guest)."}, "B": {"energy, eV": 0.05, "form": "The guest is on a site of Pd, 0.19 Å from its centre. Empty site: Pd (3.3 Å from the guest)."}, "C": {"energy, eV": 0.03, "form": "The guest is on a site of Pd, 0.31 Å from its centre. Empty site: Pd (2.6 Å from the guest)."}, "D": {"energy, eV": 0.21, "form": "The guest is on a site of Pd, 0.11 Å from its centre. Empty site: Pd (2.8 Å from the guest)."}, "E": {"energy, eV": 0.32, "form": "The guest is on a site of Pd, 0.08 Å from its centre. Empty site: Pd (4.2 Å from the guest)."}}, "hops": [{"from": "A", "to": "B", "in which": "the guest moves 3.12 Å", "top, eV": 0.25}, {"from": "B", "to": "C", "in which": "an atom of Pd moves 2.62 Å", "top, eV": 0.88}, {"from": "C", "to": "D", "in which": "the guest moves 2.51 Å", "top, eV": 0.87}, {"from": "D", "to": "E", "in which": "an atom of Pd moves 2.62 Å", "top, eV": 1.1}, {"from": "E", "to": "D", "in which": "an atom of Pd moves 2.62 Å", "top, eV": 1.1}, {"from": "D", "to": "C", "in which": "the guest moves 2.51 Å", "top, eV": 0.87}, {"from": "C", "to": "B", "in which": "an atom of Pd moves 2.62 Å", "top, eV": 0.88}, {"from": "B", "to": "A", "in which": "the guest moves 3.12 Å", "top, eV": 0.25}]}, "run_times": ["r²SCAN relaxation of the perfect supercell, in our DFT code (108 atoms): 83 s on 16 vCPUs (AMD EPYC).", "r²SCAN single points at the full cutoff, on the fine mesh with a search for lower electronic states, and on the coarse mesh, in our DFT code, 12 runs (107 to 108 atoms): 28 to 39 s each on one H100.", "single points in PBEsol, RPBE, optB86b-vdW, in our DFT code, 4 runs (107 to 108 atoms): 11 to 51 s each on one H100.", "relaxations of a reference crystal or molecule in each functional, in our DFT code, 8 runs (1 to 9 atoms): 6 to 83 s each on 8 vCPUs (AMD EPYC, Intel Xeon).", "a search for forms and paths with the learned potential PET-OMat-S 1.0, which only proposes structures (107 atoms): 635 s on 8 vCPUs (AMD EPYC).", "a stretch of the search for the lowest path, which is many r²SCAN relaxations and elastic bands, in our DFT code (107 atoms): 235 s on one H100.", "a search for single sites' forms with the learned potential PET-OMat-S 1.0, which only proposes structures, 2 runs (107 to 108 atoms): 110 to 696 s each on 4 vCPUs (Intel Xeon).", "r²SCAN relaxations of one site, in our DFT code, 2 runs (107 to 108 atoms): 260 to 579 s each on 8 vCPUs (Intel Xeon, Intel Xeon Platinum 8488C)."]}